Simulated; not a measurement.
{"formula": "CaPd(CO3)2", "space_group": "R-3", "property": "magnetic ordering temperature, exchange couplings and magnons", "method": {"name": "r²SCAN fit to collinear orders' energies, with a classical Monte Carlo", "program": "The DFT code and UppASD 6.0.2", "known_error": "On insulators in our tests, it came within a quarter of the measured ordering temperature for 8 of 17, and was mostly too high."}, "notes": ["These values belong to the calculated collinear order, which may well not be the real one, and another order would have others.", "The couplings are from the energies of collinear orders, with the relaxed crystal held. 18 runs were made, in cells of up to 40 atoms. The k-meshes have 24 to 49 points.", "The magnons are from linear spin-wave theory without anisotropy.", "The Curie–Weiss temperature is much rougher than an ordering temperature, and can have the wrong sign where couplings compete.", "A coupling's neighbours are the number of such pairs that an atom of its first site has, on average.", "With the same couplings, quantum spins S would have mean-field and Curie–Weiss temperatures (S + 1)/S times as large as these classical ones.", "The remaining notes are on the crystal's structure and ground state.", "r²SCAN can choose the wrong magnetic order, or give one to a crystal that really has none."], "caution": "Some of these results are doubtful; see the notes after them.", "values": {"neel_temperature_K": 27, "mean_field_temperature_K": 45, "curie_weiss_temperature_K": 42, "model_keeps_the_order": true, "magnon_bandwidth_meV": 17, "fastest_magnon_speed_km_per_s": 1.0, "slowest_magnon_speed_km_per_s": 0.27, "mean_spins_with_what_they_induce_μB": {"Pd": 2.0}, "chief_couplings": [{"pair": "Pd–Pd", "distance_Å": 4.93, "neighbours": 6, "spins": "parallel", "J_meV": 1.87}, {"pair": "Pd–Pd", "distance_Å": 7.86, "neighbours": 6, "spins": "opposed", "J_meV": -0.05}]}, "structure": {"cell": {"a": 4.931, "c": 16.272}, "sites": [["Ca", "3a", 0, 0, 0], ["Pd", "3b", 0, 0, 0.5], ["C", "6c", 0, 0, 0.245], ["O", "18f", 0.0064, 0.2638, 0.2461]], "relaxed_in": "r²SCAN", "starting_structure": "a calculated one from the Alexandria database"}, "ground_state": {"method": "r²SCAN", "program": "dft", "energy_above_hull_meV_per_atom": 45, "magnetic_order": "antiferromagnetic", "kind_of_order_is_decided_in_this_method": false}, "notes_on_the_results": {"notes": ["They are fitted to E = −Σ J e·e over pairs of unit vectors, so a positive J favours parallel spins. There are 6 couplings, out to 9.3 Å, which take in those of longer bonds. Of the couplings, 4 are too small to tell from none, and taken as none. The fit misses the energies by 0.08 meV per spin, where those energies span 7.8 meV per spin.", "All of one atom's couplings add up to: Pd +11.5 meV. In such a sum each counts as positive where it favours this order. In the model, parallel spins lie 0.32 meV per spin above this order, with the structure held.", "In the model this order is stable against every small turn, so no spiral, canting or other order lies lower.", "In one direction its order has next to no stiffness, since its layers or chains are hardly coupled or since couplings cancel, and a lone layer or chain of such spins never quite orders. So the Monte Carlo's figure is only an estimate: the temperature at which the order spreads across the finite sample that was simulated, or across one of its layers. Whether and where the real crystal orders would depend on its anisotropy and on quantum fluctuations, which are left out.", "The remaining notes are on the crystal's structure and ground state.", "The magnetic order is undecided, since the lowest states are too close to rank with confidence.", "The gap depends on the order: in r²SCAN and on the same k-points, another state, with a net moment of 2.0 μB per formula unit, has a gap that is 0.11 eV narrower.", "Without a U, the gap in r²SCAN of a compound with moments on an open d shell can be several times too narrow."]}, "run_times": {"this_property": ["r²SCAN single point, 2 runs (20 atoms, 49 k-points, spin-polarised): 11 to 12 s each on 4 vCPUs (AMD EPYC).", "r²SCAN single point, 16 runs (spin-polarised): from 7 s (20 atoms, 48 k-points) to 16 s (40 atoms, 24 k-points) on 16 vCPUs, summing to 3.3 min.", "UppASD, classical Heisenberg Monte Carlo temperature scan with the model's ground state and spin waves (2 spins and 12 couplings per cell, supercells of some thousands of spins): 28 s on 16 vCPUs (AMD EPYC).", "Together these used 61 vCPU-minutes."]}}